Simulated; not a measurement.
{"formula": "PtSi3As2", "space_group": "P1", "property": "band gap", "method": {"name": "HSE06, without phonons or spin–orbit coupling, but for the values that name the coupling", "program": "dft", "known_error": "In our tests on nine compounds of Pd, Pt or Ir without moments, none an oxide, fluoride or chloride, HSE06 missed the measured gap by 0.3 eV on average, either way."}, "notes": ["HSE06's band edges were sought on its k-mesh, at points where the ground state's bands lie at or near their edges, and where its own levels pointed to a narrower gap. So a place that symmetry doesn't fix is usually taken from those bands, and is only rough.", "The change that spin–orbit coupling makes to the gap is from HSE06 made self-consistent with it.", "Coordinates of k are in the reciprocal axes of the conventional cell."], "structure": {"cell": {"a": 4.981, "b": 5.672, "c": 8.334, "alpha": 91.86, "beta": 93.25, "gamma": 108.06}, "sites": [["Pt", "1a", 0, 0, 0], ["Pt", "1a", 0.1417, 0.277, 0.428], ["Si", "1a", 0.1945, 0.7468, 0.8361], ["Si", "1a", 0.3239, 0.0518, 0.2341], ["Si", "1a", 0.4845, 0.312, 0.6563], ["Si", "1a", 0.7251, 0.6182, 0.102], ["Si", "1a", 0.8125, 0.2491, 0.1872], ["Si", "1a", 0.8188, 0.9044, 0.5021], ["As", "1a", 0.3373, 0.4081, 0.9124], ["As", "1a", 0.4394, 0.6853, 0.3144], ["As", "1a", 0.6402, 0.9866, 0.7515], ["As", "1a", 0.9402, 0.5613, 0.5942]], "relaxed_in": "r²SCAN", "starting_structure": "a calculated one from the Alexandria database"}, "values": {"band_gap_eV": 0.77, "gap_type": "indirect", "valence_top_at": "near k = (0.39, −0.62, 0.19)", "conduction_bottom_at": "Γ", "least_direct_gap_eV": 1.25, "least_direct_gap_at": "near k = (0.29, 0.06, −0.52)", "band_gap_with_spin_orbit_eV": 0.76, "least_direct_gap_with_spin_orbit_eV": 1.25}, "ground_state": {"method": "r²SCAN", "program": "dft", "energy_above_hull_meV_per_atom": 0, "band_gap_eV": 0.51, "band_gap_with_spin_orbit_eV": 0.51, "magnetic_order": "none"}, "run_times": {"this_property": ["HSE06 single point with band energies, 2 runs (12 atoms): 19 s (18 k-points, bands at 2 k-points) and 73 s (80 k-points, bands at 12 k-points) on 16 vCPUs (AMD EPYC).", "HSE06+SOC single point with band energies (12 atoms, 18 k-points, bands at 2 k-points): 2.7 min on 16 vCPUs (AMD EPYC).", "Together these used 68 vCPU-minutes."]}}